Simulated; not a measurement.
{"formula": "NaCrAs2O7", "space_group": "C2", "property": "magnetic ground state among collinear orders", "method": {"name": "r²SCAN+U (U = 1 eV on Cr)", "program": "dft", "known_error": "On oxides and halides with a U in our tests, it told rightly whether a magnet has a net moment or is an antiferromagnet in 158 of 184, missed measured ordered moments by 0.3 μB on average, and gave an order to 10 of 11 that really have none. Its competing phases and elements may have used any of our builds. Put on one zero, their energies agreed within 0.13 meV per atom in nine of ten, but about one magnetic run in fifty ended in another state."}, "notes": ["The moments are spins alone, and a site's is that within a sphere whose radius is about 0.4 of its atom's shortest bond.", "In our tests on oxides, the gap in r²SCAN with a U missed measured ones by 0.5 eV on average, and was about as often too wide as too narrow."], "caution": "Some of these results are doubtful; see the notes after them.", "structure": {"cell": {"a": 6.835, "b": 8.417, "c": 4.682, "beta": 101.63}, "sites": [["Na", "2a", 0, 0, 0], ["Cr", "2a", 0, 0.6157, 0], ["As", "4c", 0.2174, 0.2776, 0.4149], ["O", "2b", 0, 0.1941, 0.5], ["O", "4c", 0.1194, 0.7903, 0.2673], ["O", "4c", 0.1711, 0.4527, 0.2522], ["O", "4c", 0.2291, 0.6329, 0.8028]], "relaxed_in": "r²SCAN+U (U = 1 eV on Cr)", "starting_structure": "a calculated one from the Open Quantum Materials Database"}, "values": {"magnetic_order": "antiferromagnetic", "kind_of_order_is_decided_in_this_method": true, "net_moment_μB_per_formula_unit": 0.0, "site_moments_μB": {"Cr": [2.44, -2.44]}, "list_of_orders": [{"order": "the ground state's order (spins opposed in all of the Cr–Cr pairs at 4.68 Å and none at 5.42 Å)", "energy_meV_per_magnetic_atom": -0.9}, {"order": "spins opposed in all of the Cr–Cr pairs at 4.68 Å and half at 5.42 Å", "energy_meV_per_magnetic_atom": -0.4}, {"order": "spins opposed in all of the Cr–Cr pairs at 4.68 Å and all at 5.42 Å", "energy_meV_per_magnetic_atom": -0.3}, {"order": "parallel spins", "energy_meV_per_magnetic_atom": 0}]}, "ground_state": {"method": "r²SCAN+U", "program": "dft", "energy_above_hull_meV_per_atom": 5}, "notes_on_the_results": {"notes": ["By their coarse meshes of k-points, the list's energies can be several meV off.", "Spins are opposed in all of the Cr–Cr pairs at 4.68 Å and in none at 5.42 Å. The spins form alternating (001) layers, 4.6 Å apart.", "This is the lowest state found from seven collinear starts. The list's distances and energies, per Cr, are from rougher runs with fewer k-points, on the structure relaxed from parallel spins. With the full k-points, and relaxed only where that promised a gain, this state lies 0.9 meV per Cr below parallel spins. Relaxing this order promised next to no gain, so its structure is the one to which the parallel start relaxed. The list leaves out further states, from +0.5 up."]}}